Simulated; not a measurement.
{"formula": "La3GeS2", "space_group": "P-3m1", "property": "electric field gradients and quadrupole couplings", "method": {"name": "r²SCAN+rVV10", "program": "dft", "known_error": "In our tests on 74 crystals, 83 quadrupole couplings of various elements lay typically 10% from the measured ones, and within 25% four times in five, though small ones can be far off."}, "notes": ["The gradients are for atoms at rest. Vzz is the tensor's principal value of largest size. A coupling is the size of eQVzz/h, for the isotope's tabulated quadrupole moment Q (Stone, IAEA, INDC(NDS)-0833, 2021). A site's number counts its element's sites in the structure's order."], "caution": "Some of these results are doubtful; see the notes after them.", "structure": {"cell": {"a": 4.283, "c": 10.299}, "sites": [["La", "1a", 0, 0, 0], ["La", "2d", "1/3", "2/3", 0.3332], ["Ge", "1b", 0, 0, 0.5], ["S", "2d", "1/3", "2/3", 0.8427]], "relaxed_in": "r²SCAN+rVV10", "starting_structure": "a guess, made by putting other elements into another crystal's structure, and relaxing or resizing it with learned potentials"}, "values": {"sites": {"La1": {"Vzz_1e21_V_per_m2": 2.93, "asymmetry": 0.0, "Vzz_axis": "along c", "isotope": "139La", "quadrupole_coupling_size_MHz": 14.6, "highest_NQR_line_MHz": 3.12}, "La2": {"Vzz_1e21_V_per_m2": 1.83, "asymmetry": 0.0, "Vzz_axis": "along c", "isotope": "139La", "quadrupole_coupling_size_MHz": 9.13, "highest_NQR_line_MHz": 1.96}, "Ge": {"Vzz_1e21_V_per_m2": 2.96, "asymmetry": 0.0, "isotope": "73Ge", "quadrupole_coupling_size_MHz": 14.0, "highest_NQR_line_MHz": 2.34}, "S": {"Vzz_1e21_V_per_m2": -0.89, "asymmetry": 0.0, "isotope": "33S", "quadrupole_coupling_size_MHz": 1.5, "highest_NQR_line_MHz": 0.748}}}, "ground_state": {"method": "r²SCAN+rVV10", "program": "dft", "energy_above_hull_meV_per_atom": 57, "magnetic_order": "none"}, "notes_on_the_results": {"notes": ["At Ge and S, a coarser mesh of k-points may change the gradient by up to a quarter, or by 0.04 × 10²¹ V/m² where it is small.", "The remaining notes are on the crystal's structure and ground state.", "The crystal lies 57 meV per atom above another structure of this formula, one built by analogy with a form of Ce₃GeS₂, in space group Immm."]}, "run_times": {"this_property": ["r²SCAN+rVV10 single point with electric field gradients, 2 runs (6 atoms): 7 s (1,125 k-points) and 22 s (2,888 k-points) on 16 vCPUs (Intel Xeon)."]}}